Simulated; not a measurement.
{"formula": "W2Fe21P6", "space_group": "Fm-3m", "property": "relaxed structure and formation energy", "method": {"name": "r²SCAN", "program": "dft", "known_error": "On magnetic metals in our tests, it missed measured formation enthalpies by 0.08 eV per atom and volumes by 2% on average. Its competing phases and elements may have used any of our builds. Put on one zero, their energies agreed within 0.13 meV per atom in nine of ten, but about one magnetic run in fifty ended in another state."}, "notes": ["A learned potential took the relaxation's first steps, and DFT finished it. No distortion of lower symmetry was looked for, except any that an order of spins or orbitals brings, so the crystal may be unstable against one.", "The values with spin–orbit coupling rest on a further run, with no atom moved and the spins started along c. All the others leave it out.", "The hull is built from a list of measured and predicted phases of these elements, in the same method. Most of those were relaxed by a learned potential and then loosely by DFT, which in a few left the potential's cell as it was.", "In our tests the cohesive energies of 22 transition metals missed by 0.4 eV per atom on average, and a compound carries its elements' errors in proportion.", "The states at the Fermi level are averaged over about 0.1 eV.", "A label such as Fe1 counts that element's sites, in the structure's order.", "The formation energy is relative to bcc W, ferromagnetic bcc Fe and black P (measured enthalpies usually start from red P or else from white P, which lies higher).", "Our list of phases has no other structure of this formula, so none was compared.", "r²SCAN puts the magnetic metals Cr, Fe and Co too low in energy beside many of their compounds, so one that has been made can seem unstable, most of all where that element is among its competing phases. In our tests, the formation energies of CoSb, Co₂P, Zr₂Co, HfCo₂, FeGe, FeSi and Cr₃Si lay about 0.1 to 0.2 eV per atom above measured ones, but those of Pt's alloys with Cr or Fe (CrPt₃, FePt, FePt₃ and Fe₃Pt) lay about as far below.", "r²SCAN can give a metal moments that are too large, or that the real one lacks, and can choose the wrong order."], "structure": {"cell": {"a": 11.041}, "sites": [["W", "8c", 0.25, 0.25, 0.25], ["Fe", "4a", 0, 0, 0], ["Fe", "32f", 0.376, 0.376, 0.376], ["Fe", "48h", 0, 0.173, 0.173], ["P", "24e", 0.2813, 0, 0]], "relaxed_in": "r²SCAN", "before_relaxation": {"source": "a calculated one from the Alexandria database", "space_group": "Fm-3m", "cell": {"a": 11.054}, "sites": [["W", "8c", 0.25, 0.25, 0.25], ["Fe", "4a", 0, 0, 0], ["Fe", "32f", 0.3764, 0.3764, 0.3764], ["Fe", "48h", 0, 0.1725, 0.1725], ["P", "24e", 0.2781, 0, 0]]}}, "values": {"formation_energy_eV_per_atom": -0.136, "energy_above_hull_meV_per_atom": 83, "cohesive_energy_eV_per_atom": 4.76, "band_gap_eV": 0.0, "states_at_fermi_level_per_eV_per_atom": 0.61, "unenhanced_sommerfeld_coefficient_mJ_per_K2_per_mol_of_atoms": 1.44, "density_g_per_cm3": 8.52, "volume_Å3_per_atom": 11.6, "magnetic_order": "ferromagnetic", "kind_of_order_is_decided_in_this_method": true, "net_moment_μB_per_formula_unit": 37.68, "formation_energy_with_spin_orbit_eV_per_atom": -0.133, "band_gap_with_spin_orbit_eV": 0.0, "states_at_fermi_level_with_spin_orbit_per_eV_per_atom": 0.61, "dimensions_of_bonding": 3, "is_polar": false, "nearest_neighbours_Å": {"Fe–P": 2.2, "Fe–Fe": 2.4, "W–Fe": 2.41}, "neighbours": {"W": "16 Fe (4 at 2.41 and 12 at 3.01 Å)", "Fe1": "12 Fe at 2.70 Å", "Fe2": "3 P at 2.20 Å, 1 W at 2.41 Å and 9 Fe (6 at 2.68 and 3 at 2.74 Å)", "Fe3": "2 P at 2.25 Å, 10 Fe (1 at 2.40, 4 at 2.68 and 5 at 2.70 Å) and 2 W at 3.01 Å", "P": "8 Fe (4 at 2.20 and 4 at 2.25 Å) [PFe₈ square antiprism]"}, "lowest_mixture_of_other_formulas": [{"formula": "Fe3P", "space_group": "I-4", "share_of_atoms": 0.828, "formation_energy_eV_per_atom": -0.264, "structure_is_from": "the Materials Project"}, {"formula": "Fe", "share_of_atoms": 0.103}, {"formula": "W", "share_of_atoms": 0.069}], "energy_above_that_mixture_meV_per_atom": 83}, "notes_on_the_results": {"notes": ["Through its 3 P, Fe2 shares edges with 3 Fe, and corners with 15 Fe (Fe–P–Fe 74 to 141°). Through its 2 P, Fe3 shares corners with 14 Fe (Fe–P–Fe 74 to 141°). That count leaves out W."]}, "run_times": {"relaxation_and_ground_state": ["The learned potential PET-OMat, first guess at the structure, which DFT may not use (29 atoms): 14 s on 4 vCPUs (Intel Xeon).", "r²SCAN single point (29 atoms, 3×3×3 k-mesh, spin-polarised): 2.0 min on 4 vCPUs (Intel Xeon).", "r²SCAN single point, 5 runs (29 atoms, 5×5×5 k-mesh, spin-polarised, light settings): 30 to 38 s each on 16 vCPUs (Intel Xeon), summing to 2.9 min.", "r²SCAN relaxation, 4 runs (29 atoms, 5×5×5 k-mesh, spin-polarised): from 39 s (6 steps) to 1.7 min (11 steps) on 16 vCPUs (Intel Xeon), summing to 3.8 min.", "r²SCAN single point (29 atoms, 5×5×5 k-mesh, light settings): 26 s on 4 vCPUs (Intel Xeon).", "r²SCAN single point, 16 runs (spin-polarised): from 11 s to 3.3 min (both of those: 29 atoms, 5×5×5 k-mesh, light settings) on 16 vCPUs (Intel Xeon), summing to 12 min.", "r²SCAN single point with band energies (29 atoms, 7×7×7 k-mesh, bands at 47 k-points, spin-polarised): 66 s on 16 vCPUs (Intel Xeon).", "r²SCAN single point with density of states (29 atoms, 4×4×4 k-mesh, 8×8×8 k-mesh for the density of states, spin-polarised): 44 s on 16 vCPUs (Intel Xeon).", "r²SCAN+SOC single point with density of states (29 atoms, 4×4×4 k-mesh, 8×8×8 k-mesh for the density of states): 2.4 min on 16 vCPUs (Intel Xeon).", "Together these used 6.4 vCPU-hours."]}}